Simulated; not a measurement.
{"formula": "Hg2SBrCl", "space_group": "C2/m", "property": "effective masses", "method": {"name": "r²SCAN+rVV10 without spin–orbit coupling or phonons, as the bare bands' conductivity masses, averaged over each edge's carriers at 300 K", "program": "The DFT code and BoltzTraP2 26.3.1", "known_error": "In our tests against HSE06 with spin–orbit coupling, r²SCAN's mean masses were 8% off for the electrons of 12 semiconductors and 13% off for the holes of nine, which were mostly too light."}, "notes": ["A carrier's mass is the harmonic mean over directions.", "The distance to the next band is the least at one k-point, among the states within 0.1 eV of the edge.", "Coordinates of k are in the reciprocal axes of the conventional cell.", "The remaining notes are on the crystal's structure and ground state.", "The gap in r²SCAN+rVV10 is typically 20 to 30% too narrow, by our tests."], "structure": {"cell": {"a": 12.994, "b": 4.283, "c": 10.886, "beta": 111.67}, "sites": [["Hg", "4i", 0.0719, 0, 0.3776], ["Hg", "4i", 0.3481, 0, 0.1676], ["S", "4i", 0.456, 0, 0.7412], ["Br", "4i", 0.1445, 0, 0.0538], ["Cl", "4i", 0.1677, 0, 0.6264]], "relaxed_in": "r²SCAN+rVV10", "starting_structure": "a calculated one from the Alexandria database"}, "values": {"electron_mass_mₑ": 0.3, "electron_masses_by_direction_mₑ": {"along b": 0.22, "at 11° from the normal to the bc plane": 0.3, "at 11° from c": 0.49}, "electron_density_of_states_mass_mₑ": 0.31, "effective_density_of_conduction_states_at_300_K_per_cm3": 4.3e+18, "conduction_bottom_at": "Γ", "distance_to_the_next_conduction_band_eV": 0.74, "hole_mass_mₑ": 1.3, "hole_masses_by_direction_mₑ": {"along b": 0.68, "at 3° from the normal to the ab plane": 2.0, "at 3° from a": 3.1}, "hole_density_of_states_mass_mₑ": 3.1, "effective_density_of_valence_states_at_300_K_per_cm3": 1.4e+20, "valence_top_at": "near k = (0.75, 0.08, −0.42)", "distance_to_the_next_valence_band_eV": 0.0}, "ground_state": {"method": "r²SCAN+rVV10", "program": "dft", "energy_above_hull_meV_per_atom": 65, "magnetic_order": "none"}, "run_times": {"this_property": ["r²SCAN+rVV10 single point with band energies, 6 runs (10 atoms, 36 k-points): from 8 s (bands at 61 k-points) to 31 s (bands at 320 k-points) on 16 vCPUs (Intel Xeon), summing to 90 s.", "r²SCAN+rVV10 single point with band energies (10 atoms, 36 k-points, bands at 1 k-point): 19 s on 4 vCPUs (Intel Xeon).", "BoltzTraP2, band interpolation and Boltzmann transport (10 atoms, 6 bands, 700 irreducible k-points): 23 s on 4 vCPUs (AMD EPYC).", "Together these used 27 vCPU-minutes."]}}